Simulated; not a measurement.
{"formula": "La3NBr6", "space_group": "Pbca", "property": "Bader charges", "method": {"name": "r²SCAN+rVV10, with Bader's analysis of the density", "program": "our DFT code", "known_error": "In our tests on over 100 crystals, our DFT code's and VASP's mean charges of an element differed by 0.01 e in the median, and by about 0.3 e at most, in perchlorates, where our DFT code's match a calculation with all the electrons."}, "notes": ["A Bader charge is not an oxidation state: in a salt it's usually smaller, and in an alloy it also counts how the atoms share the space.", "Our own script averages the atoms' charges, and gives any maximum of the density on a bond between two like atoms of a non-metal or metalloid to those atoms.", "The remaining notes are on the crystal's structure and ground state.", "The gap of a halide in r²SCAN+rVV10 is typically 25 to 35% too narrow, by our tests."], "structure": {"cell": {"a": 11.222, "b": 11.807, "c": 17.137}, "sites": [["La", "8c", 0.01, 0.2187, 0.0504], ["La", "8c", 0.1368, 0.0206, 0.4407], ["La", "8c", 0.1549, 0.0385, 0.6734], ["N", "8c", 0.0491, 0.0918, 0.5599], ["Br", "8c", 0.035, 0.6874, 0.1247], ["Br", "8c", 0.1041, 0.5887, 0.7744], ["Br", "8c", 0.1306, 0.5611, 0.3383], ["Br", "8c", 0.1403, 0.5318, 0.5545], ["Br", "8c", 0.1653, 0.2101, 0.1914], ["Br", "8c", 0.2429, 0.2163, 0.9531]], "relaxed_in": "r²SCAN+rVV10", "starting_structure": "a calculated one from the Materials Project"}, "values": {"mean_charges_e": {"La": 1.97, "N": -1.67, "Br": -0.71}, "mean_basin_volumes_Å3": {"La": 21.0, "N": 15.6, "Br": 34.2}}, "ground_state": {"method": "r²SCAN+rVV10", "program": "our DFT code", "energy_above_hull_meV_per_atom": 0, "magnetic_order": "none"}, "run_times": {"this_property": ["Our DFT code, r²SCAN+rVV10 single point with Bader charges (80 atoms, 24 k-points): 3.7 min on 16 vCPUs (Intel Xeon)."]}}